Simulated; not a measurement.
{"formula": "C14H16Cl2N2O6", "space_group": "P-1", "property": "Bader charges", "method": {"name": "r²SCAN+rVV10, with Bader's analysis of the density", "program": "our DFT code", "known_error": "In our tests on over 100 crystals, our DFT code's and VASP's mean charges of an element differed by 0.01 e in the median, and by about 0.3 e at most, in perchlorates, where our DFT code's match a calculation with all the electrons."}, "notes": ["Sites are numbered by element in the order of the structure's list, and are given only where an element's atoms differ by 0.05 e or more.", "A Bader charge is not an oxidation state: in a salt it's usually smaller, and in an alloy it also counts how the atoms share the space.", "Our own script averages the atoms' charges, and gives any maximum of the density on a bond between two like atoms of a non-metal or metalloid to those atoms."], "caution": "The crystal's structure or ground state is in some doubt; see the notes after the results.", "structure": {"cell": {"a": 4.944, "b": 7.064, "c": 11.762, "alpha": 108.36, "beta": 88.42, "gamma": 108.25}, "sites": [["C", "2i", 0.056, 0.3808, 0.2156], ["C", "2i", 0.0784, 0.9717, 0.3786], ["C", "2i", 0.0986, 0.3136, 0.0088], ["C", "2i", 0.2005, 0.8186, 0.9828], ["C", "2i", 0.2074, 0.1577, 0.5931], ["C", "2i", 0.2208, 0.7942, 0.8488], ["C", "2i", 0.2693, 0.1207, 0.469], ["H", "2i", -0.0295, 0.8192, 0.2053], ["H", "2i", 0.0168, 0.5265, 0.2672], ["H", "2i", 0.1676, 0.3357, 0.2763], ["H", "2i", 0.2366, 0.9409, 0.8327], ["H", "2i", 0.2365, 0.9802, 0.0412], ["H", "2i", 0.3487, 0.7605, 0.0185], ["H", "2i", 0.4076, 0.752, 0.8143], ["H", "2i", 0.4327, 0.5195, 0.13], ["O", "2i", 0.1315, 0.9335, 0.2659], ["O", "2i", 0.2074, 0.3275, 0.9131], ["O", "2i", 0.372, 0.2881, 0.6775], ["N", "2i", 0.231, 0.4147, 0.1177], ["Cl", "2i", 0.4033, 0.7321, 0.5606]], "relaxed_in": "r²SCAN+rVV10", "starting_structure": "a measured one from the Crystallography Open Database"}, "values": {"mean_charges_e": {"C": 0.53, "H": 0.18, "O": -1.21, "N": -1.32, "Cl": -0.21}, "charges_of_unlike_sites_e": {"C1": 0.37, "C2": 0.71, "C3": 1.5, "C4": -0.02, "C5": 1.04, "C6": 0.01, "C7": 0.1, "H1": 0.67, "H2": 0.04, "H3": 0.05, "H4": 0.03, "H5": 0.04, "H6": 0.06, "H7": 0.04, "H8": 0.52, "O1": -1.22, "O2": -1.27, "O3": -1.15}, "mean_basin_volumes_Å3": {"C": 7.7, "H": 5.0, "O": 16.1, "N": 13.0, "Cl": 29.3}}, "ground_state": {"method": "r²SCAN+rVV10", "program": "our DFT code", "energy_above_hull_meV_per_atom": 245, "magnetic_order": "none"}, "notes_on_the_results": {"notes": ["The remaining notes are on the crystal's structure and ground state.", "Its volume ends 7% smaller than in the measured structure from which it began. The calculation leaves out thermal and zero-point expansion.", "In our tests on crystals of molecules, so narrow a gap in r²SCAN+rVV10 was typically 25 to 40% narrower than HSE06's, which may itself be too narrow."]}, "run_times": {"this_property": ["Our DFT code, r²SCAN+rVV10 single point with Bader charges (40 atoms, 120 k-points): 33 s on 16 vCPUs (AMD EPYC)."]}}